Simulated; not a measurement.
{"formula": "KLi4NbO5", "space_group": "P-1", "property": "point defect", "of": {"defect": "K vacancy"}, "method": {"name": "r²SCAN supercell at one k-point, searched from several starting structures in PBEsol, corrected for its size, and set against HSE06's band edges", "program": "VASP 6.6.1, with our DFT code for the band edges and the permittivity, and pydefect 0.10.1 for the correction", "known_error": "This sort of defect wasn't checked systematically, but donors' levels deeper than 0.1 eV were 0.4 eV from measured ones on average, and anion vacancies' 0.6 eV, and localised holes were up to 0.8 eV too deep; formation energies were 0.5 eV off for Schottky and Frenkel pairs, nearly all in halides, and a like calculation of neutral oxygen vacancies was 0.8 eV off."}, "notes": ["Charges from +1 to −1 were calculated, in a supercell of 88 atoms whose images lie 10.3 Å apart. There, at one mean-value k-point, away from Γ, VASP relaxed seven defect structures with PBEsol, and then, with r²SCAN, the best at each charge that the defect held. A relaxation stops, often at its first step in the second functional, once it is predicted to gain under 4 meV more in the first or 8 meV in the second, and that gain is counted. One that runs out of steps may have up to 50 meV left. The size correction (after Kumagai and Oba) uses a static permittivity of 9.7 to 13.5 by axis.", "Only the nearest neighbours are listed, so longer bonds may be left out. In such a compound of Nb, HSE06's gap may be too wide as well as too narrow, and the levels' depths err with it. The edges' error also passes into the formation energies of charged states, and of those with a shallow or localised carrier.", "The remaining notes are on the crystal's structure and ground state.", "In a wide-gap oxide of Ti, V, Nb, Ta, Mo or W, the gap in r²SCAN is typically 0 to 15% below the measured edge of absorption, by our tests."], "caution": "Some of these results are doubtful; see the notes after them.", "values": {"host_band_gap_eV": 5.59, "stable_charges": [0, -1], "further_charges_may_be_stable": true, "transition_levels": [{"charges": "0/-1", "above_valence_band_eV": 1.2, "below_conduction_band_eV": 4.4, "kind": "hole localised at the defect"}], "formation_energy_with_fermi_level_at_valence_band_top_eV": {"0": 1.3, "-1": 2.5}, "formation_energy_with_fermi_level_in_mid_gap_eV": -0.3, "growth_for_these_energies": {"favours_the_defect": "most", "chemical_potentials_from_elements_at_0_K_eV": {"K": -1.94}, "in_equilibrium_with": ["O₂ gas at 1000 K and 1 bar", "solid Li₈Nb₂O₉ from the Materials Project"]}, "opposite_growth": {"chemical_potentials_from_elements_at_0_K_eV": {"K": 0.0}, "in_equilibrium_with": ["elemental K"], "adds_to_formation_energy_eV": 1.94}, "unpaired_electrons": {"0": 1, "-1": 0}, "capture_of_a_carrier": {"charge_before": 0, "captures": "electron", "zero_phonon_line_eV": 4.4, "relaxation_energy_eV": 1.51, "mean_phonon_energy_meV": 59, "huang_rhys_factor": 25.7, "classical_barrier_to_nonradiative_capture_eV": 1.38, "emission_peak_if_radiative_eV": 2.89, "emission_width_at_300_K_eV": 0.78}}, "structure": {"cell": {"a": 5.774, "b": 5.886, "c": 8.212, "alpha": 88.22, "beta": 79.08, "gamma": 60.74}, "sites": [["K", "2i", 0.1139, 0.237, 0.0829], ["Li", "2i", 0.0952, 0.6107, 0.4159], ["Li", "2i", 0.1603, -0.0018, 0.3788], ["Li", "2i", 0.3859, 0.6637, 0.1142], ["Li", "2i", 0.4079, 0.3956, 0.602], ["Nb", "2i", 0.3558, 0.9396, 0.6988], ["O", "2i", 0.0221, 0.8158, 0.2257], ["O", "2i", 0.2408, 0.7562, 0.553], ["O", "2i", 0.2799, 0.2351, 0.4659], ["O", "2i", 0.424, 0.7125, 0.869], ["O", "2i", 0.474, 0.1649, 0.7785]], "relaxed_in": "r²SCAN", "starting_structure": "a calculated one from the Materials Project"}, "ground_state": {"method": "r²SCAN", "program": "our DFT code", "energy_above_hull_meV_per_atom": 0, "magnetic_order": "none"}, "notes_on_the_results": {"notes": ["Aligned by the mean electrostatic potential, HSE06's valence-band top lies 0.75 eV below r²SCAN's, and its conduction-band bottom 0.38 eV above r²SCAN's, whose gap is 4.46 eV with the supercell's settings. Unless it is said below, a deep level stays put while those edges move, so its depth changes by that edge's shift.", "At the level (0/−1) the hole is localised on a pair of O that were 2.81 Å apart. Its energy is taken from the orbital that it empties, in the distorted cell with that orbital filled, since r²SCAN would spread it out, and moves with the valence-band top from r²SCAN to HSE06. It isn't known whether the defect can turn positive, since no starting structure put a second hole into the first one's distortion.", "At a charge of −1, one K atom nearby moves 1.5 Å, to lie between two empty sites, and then has 8 O at 2.76 to 3.35 Å and 4 Li at 3.14 Å. At a charge of 0 the defect has the localised hole. It is shared by two O, which close from 2.81 to 2.41 Å and hold 54% and 34% of its orbital.", "At a charge of 0 the defect can capture an electron from the conduction-band bottom, which frees 4.40 eV. The atoms then move, by 3.0 amu^½ Å in mass-weighted distance, and give 1.51 eV to phonons, so the emission peaks at 2.89 eV. Of that relaxation, 0.41 eV is the correction for the cell's size, mostly for the ions' polarisation beyond it. The motion and its forces are only those within the cell. By the forces that set off that motion, the phonons' mean energy is 59 meV, and so the Huang–Rhys factor is 26. That makes the band 0.70 eV wide at half its height in the cold, and 0.78 eV at 300 K. The two states' parabolas cross 1.4 eV up, which is the classical barrier to capture without light. Any error in HSE06's gap passes into these energies. Stiff modes rule the phonons' mean energy, so the Huang–Rhys factor is a lower bound. The electron is taken from its band's edge, though by this method it first traps itself in this crystal, by 0.87 eV, which would lower the zero-phonon line by as much. In our tests in GaN, this method's emission peaks were 0.15 to 0.9 eV too low.", "By this method a hole also traps itself in the perfect crystal, by 0.76 eV, so no more than the rest of its depth binds it to the defect.", "O₂ is taken as no richer than at 1000 K and 1 bar, and all else is at 0 K. With the Fermi level less than 3.10 eV below the conduction-band bottom its energy is below zero, so it would form until it had pushed the Fermi level back."]}, "run_times": {"this_property": ["Our DFT code, r²SCAN single point (22 atoms, 48 k-points): 10 s on 4 vCPUs (AMD EPYC).", "Our DFT code, HSE06 single point with band energies (22 atoms, 24 k-points, bands at 5 k-points): 2.1 min on 16 vCPUs (AMD EPYC).", "Our DFT code, r²SCAN single point with band energies (22 atoms, 75 k-points, bands at 4 k-points): 7 s on 16 vCPUs (AMD EPYC).", "Our DFT code, r²SCAN DFPT Γ-point phonons, permittivity and Born charges with their ground state (22 atoms, 48 k-points, further k-points of its own for the field's response): 42 s on 16 vCPUs (AMD EPYC).", "pydefect, finite-size charge corrections, 17 runs: 2 to 5 s each on 4 vCPUs, summing to 41 s.", "Its runs, timed or not, include those on the perfect crystal, and any on an element, but not those behind its hull of competing phases."]}}